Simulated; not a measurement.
{"formula": "Zr2NbZn6", "space_group": "P6/mmm", "property": "Bader charges", "method": {"name": "r²SCAN, with Bader's analysis of the density", "program": "our DFT code", "known_error": "In our tests on over 100 crystals, our DFT code's and VASP's mean charges of an element differed by 0.01 e in the median, and by about 0.3 e at most, in perchlorates, where our DFT code's match a calculation with all the electrons."}, "notes": ["A Bader charge is not an oxidation state: in a salt it's usually smaller, and in an alloy it also counts how the atoms share the space.", "Our own script averages the atoms' charges, and gives any maximum of the density on a bond between two like atoms of a non-metal or metalloid to those atoms.", "Electrons between the atoms, as in an electride, count as an atom's unless the density has a maximum there."], "structure": {"cell": {"a": 7.388, "c": 3.118}, "sites": [["Zr", "2c", "1/3", "2/3", 0], ["Nb", "1a", 0, 0, 0], ["Zn", "6k", 0.3297, 0, 0.5]], "relaxed_in": "r²SCAN", "starting_structure": "a calculated one from the Alexandria database"}, "values": {"mean_charges_e": {"Zr": 1.34, "Nb": 0.89, "Zn": -0.6}, "mean_basin_volumes_Å3": {"Zr": 15.4, "Nb": 16.9, "Zn": 16.6}}, "ground_state": {"method": "r²SCAN", "program": "our DFT code", "energy_above_hull_meV_per_atom": 78, "magnetic_order": "none"}, "run_times": {"this_property": ["Our DFT code, r²SCAN single point with Bader charges (9 atoms, 784 k-points): 23 s on 4 vCPUs (Intel Xeon)."]}}